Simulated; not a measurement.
{"formula": "Mn2Ni3As", "space_group": "R-3m", "property": "electric field gradients and quadrupole couplings", "method": {"name": "r²SCAN", "program": "our DFT code", "known_error": "In our tests on 74 crystals, none a known magnet or with a U, 83 quadrupole couplings lay typically 10% from the measured ones, but small ones can be far off, and in four salts with nearly degenerate d orbitals Fe's Mössbauer splittings were mostly 1.6 to 3 times too large."}, "notes": ["The gradients are for atoms at rest. Vzz is the tensor's principal value of largest size. A coupling is the size of eQVzz/h, for the isotope's tabulated quadrupole moment Q (Stone, IAEA, INDC(NDS)-0833, 2021).", "The gradient at Ni is less sure than the known error says. In our repeats of gradients over 0.3 × 10²¹ V/m² that passed our other checks, our DFT code's and VASP's sizes differed by over a quarter at 17 of 48 sites of Ni and 12 of 44 of Ir, against 4% of all others.", "The gradients are those of the magnetic state, whose order, uneven filling of the orbitals or slight distortion can give a site a gradient or an asymmetry that the structure's symmetry forbids. Where it makes a site's atoms differ, the largest is given. An NQR line leaves out the hyperfine field of that order, which would split it.", "The remaining notes are on the crystal's structure and ground state.", "r²SCAN can give a metal moments that are too large, or that the real one lacks, and can choose the wrong order.", "r²SCAN's large moments on Mn made several metals' volumes over 5% too large in our tests."], "caution": "Some of these results are doubtful; see the notes after them.", "values": {"sites": {"Mn": {"Vzz_1e21_V_per_m2": -2.2, "asymmetry": 0.0, "isotope": "55Mn", "quadrupole_coupling_size_MHz": 17.6, "highest_NQR_line_MHz": 5.27}, "Ni": {"Vzz_1e21_V_per_m2": 2.84, "asymmetry": 0.75, "isotope": "61Ni", "quadrupole_coupling_size_MHz": 11.1, "highest_NQR_line_MHz": 6.06}, "As": {"Vzz_1e21_V_per_m2": -7.77, "asymmetry": 0.0, "Vzz_axis": "along c", "isotope": "75As", "quadrupole_coupling_size_MHz": 58.5, "highest_NQR_line_MHz": 29.2}}}, "structure": {"cell": {"a": 4.872, "c": 11.074}, "sites": [["Mn", "6c", 0, 0, 0.3762], ["Ni", "9d", 0.5, 0, 0.5], ["As", "3a", 0, 0, 0]], "relaxed_in": "r²SCAN", "starting_structure": "a calculated one from the Alexandria database"}, "ground_state": {"method": "r²SCAN", "program": "our DFT code", "energy_above_hull_meV_per_atom": 15, "magnetic_order": "ferromagnetic", "kind_of_order_is_decided_in_this_method": false}, "notes_on_the_results": {"notes": ["By Löwdin's projections, As's p orbital along the axis of Vzz holds 1.32 electrons, and the two across it 1.34 each on average. These counts move charge from anions to cations, so they compare only between sites with like neighbours, and to about 0.03 electron. In our tests an imbalance of under 0.2 electron followed the gradient poorly.", "At Mn and Ni, a coarser mesh of k-points may change the gradient by up to a quarter, or by 0.04 × 10²¹ V/m² where it is small.", "The remaining notes are on the crystal's structure and ground state.", "The magnetic order is undecided, since the lowest states are too close to rank with confidence."]}, "run_times": {"this_property": ["Our DFT code, r²SCAN single point with electric field gradients, 2 runs (6 atoms, spin-polarised): 32 s (2,646 k-points) and 72 s (18×18×18 k-mesh) on 16 vCPUs (AMD EPYC).", "Our DFT code, r²SCAN single point (6 atoms, 11×11×11 k-mesh, spin-polarised): 84 s on 4 vCPUs (Intel Xeon).", "Together these used 33 vCPU-minutes."]}}